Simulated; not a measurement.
{"series": "A molecule breaks one of a surface atom's bonds (the etchant: H₂O; the surface: Ge(100)-(2×1), with one SH and one H on each dimer, and every SH on the same side of the row; the site: 2; the bond: to SH; the atom's end groups: (SH); the atom's bonds to the solid: 3)", "what_changes": "the proton's relay", "about": "These values are gathered from the members' own records, and the series may have further members that aren't given here. A pair of members is compared in the methods that have both. The methods disagree on it if two put it in opposite orders, each by more than any stated margin, and it's otherwise too close to tell if one is within that margin. Signs are counted likewise. A percentage is null where the mean size is within the margin. Agreement between methods doesn't show that they're right.", "quantities": [{"quantity": "the barrier from the lowest earlier minimum on the surface to the saddle, in eV", "methods_and_checks": ["Plane-wave PAW DFT on slabs in the DFT code, with no zero-point terms. A learned potential proposed the structures, r²SCAN+rVV10 converged them, and any other method is a single point on those. Where 17 saddles from the same search were set against experiments, mostly for small molecules on silicon and metals, r²SCAN+rVV10's energy from the gas was off by 0.38 eV on average (70% of their mean size), and too low in 16. Against seven measured activation energies of eliminations from silanes, halodisilanes and germanes in the gas, r²SCAN+rVV10 with zero-point terms was off by 0.18 eV on average (8%), and missed our mark on the changes between like reactions (0.28 eV off, or about 100% of their mean size). On those molecules ωB97M-V (7%) and CCSD(T) (5%) met our marks. The highest step of one atom's removal didn't predict the measured activation energies of eight whole etches of Si and SiO₂, and missed our mark. Three of those, all by halogens or their atoms, had a stage for which no path to a stable product was found, and the other five were off by 0.8 eV on average (about 80%). RPBE has no dispersion term, so can put a state that dispersion binds, as it does a large adsorbed molecule, far too high. The methods' agreement is therefore also counted without it. A value “on a cluster” is a hybrid's on the slab, corrected to the named method on a cluster that is cut from it, and so isn't independent of that hybrid's."], "members": [{"member": "H₂O", "note": "It counts from an adsorbed form off the path, in which one gas lies 5.4 Å from the nearest of the surface's reacting atoms, and 0.26 eV of it in r²SCAN+rVV10 is only the rise from there to the path's start.", "r²SCAN+rVV10": 1.32, "CCSD(T) on a cluster": 1.63, "HSE06-D3(BJ)": 1.36, "rev-vdW-DF2": 1.23, "RPBE": 1.44, "ωB97M-V": 1.57}, {"member": "none", "r²SCAN+rVV10": 1.21, "CCSD(T) on a cluster": 1.4, "HSE06-D3(BJ)": 1.25, "rev-vdW-DF2": 1.1, "RPBE": 1.36, "ωB97M-V": 1.31}], "agreement": {"margin": 0.03, "all methods but CCSD(T) on a cluster and RPBE": {"on_each_member's_sign": {"agree": 2, "disagree": 0}, "on_each_pair's_order": {"agree": 1, "disagree": 0}}, "all methods": {"on_each_member's_sign": {"agree": 2, "disagree": 0}, "on_each_pair's_order": {"agree": 1, "disagree": 0}}, "HSE06-D3(BJ) against r²SCAN+rVV10": {"on_each_member's_sign": {"agree": 2, "disagree": 0}, "on_each_pair's_order": {"agree": 1, "disagree": 0}, "mean_difference": 0.04, "mean_absolute_difference_as_percent_of_the_mean_size": 3.2, "mean_absolute_difference_in_changes_between_members_as_percent_of_their_mean_size": 0.0}, "rev-vdW-DF2 against r²SCAN+rVV10": {"on_each_member's_sign": {"agree": 2, "disagree": 0}, "on_each_pair's_order": {"agree": 1, "disagree": 0}, "mean_difference": -0.1, "mean_absolute_difference_as_percent_of_the_mean_size": 7.9, "mean_absolute_difference_in_changes_between_members_as_percent_of_their_mean_size": 18.2}, "ωB97M-V against r²SCAN+rVV10": {"on_each_member's_sign": {"agree": 2, "disagree": 0}, "on_each_pair's_order": {"agree": 1, "disagree": 0}, "mean_difference": 0.175, "mean_absolute_difference_as_percent_of_the_mean_size": 13.8, "mean_absolute_difference_in_changes_between_members_as_percent_of_their_mean_size": 136.4}, "CCSD(T) on a cluster against r²SCAN+rVV10": {"on_each_member's_sign": {"agree": 2, "disagree": 0}, "on_each_pair's_order": {"agree": 1, "disagree": 0}, "mean_difference": 0.25, "mean_absolute_difference_as_percent_of_the_mean_size": 19.8, "mean_absolute_difference_in_changes_between_members_as_percent_of_their_mean_size": 109.1}, "RPBE against r²SCAN+rVV10": {"on_each_member's_sign": {"agree": 2, "disagree": 0}, "on_each_pair's_order": {"agree": 1, "disagree": 0}, "mean_difference": 0.135, "mean_absolute_difference_as_percent_of_the_mean_size": 10.7, "mean_absolute_difference_in_changes_between_members_as_percent_of_their_mean_size": 27.3}}}, {"quantity": "the largest rise on the whole way from the reactants to the products, any desorption included, in eV", "methods_and_checks": ["Plane-wave PAW DFT on slabs in the DFT code, with no zero-point terms. A learned potential proposed the structures, r²SCAN+rVV10 converged them, and any other method is a single point on those. Where 17 saddles from the same search were set against experiments, mostly for small molecules on silicon and metals, r²SCAN+rVV10's energy from the gas was off by 0.38 eV on average (70% of their mean size), and too low in 16. Against seven measured activation energies of eliminations from silanes, halodisilanes and germanes in the gas, r²SCAN+rVV10 with zero-point terms was off by 0.18 eV on average (8%), and missed our mark on the changes between like reactions (0.28 eV off, or about 100% of their mean size). On those molecules ωB97M-V (7%) and CCSD(T) (5%) met our marks. The highest step of one atom's removal didn't predict the measured activation energies of eight whole etches of Si and SiO₂, and missed our mark. Three of those, all by halogens or their atoms, had a stage for which no path to a stable product was found, and the other five were off by 0.8 eV on average (about 80%). RPBE has no dispersion term, so can put a state that dispersion binds, as it does a large adsorbed molecule, far too high. The methods' agreement is therefore also counted without it. A value “on a cluster” is a hybrid's on the slab, corrected to the named method on a cluster that is cut from it, and so isn't independent of that hybrid's."], "members": [{"member": "H₂O", "note": "It counts from an adsorbed form off the path, in which one gas lies 5.4 Å from the nearest of the surface's reacting atoms, and 0.26 eV of it in r²SCAN+rVV10 is only the rise from there to the path's start. It includes the relay's own desorption.", "r²SCAN+rVV10": 1.53, "CCSD(T) on a cluster": 1.63, "HSE06-D3(BJ)": 1.59, "rev-vdW-DF2": 1.41, "RPBE": 1.44, "ωB97M-V": 1.57}, {"member": "none", "r²SCAN+rVV10": 1.21, "CCSD(T) on a cluster": 1.4, "HSE06-D3(BJ)": 1.25, "rev-vdW-DF2": 1.1, "RPBE": 1.36, "ωB97M-V": 1.31}], "agreement": {"margin": 0.03, "all methods but CCSD(T) on a cluster and RPBE": {"on_each_member's_sign": {"agree": 2, "disagree": 0}, "on_each_pair's_order": {"agree": 1, "disagree": 0}}, "all methods": {"on_each_member's_sign": {"agree": 2, "disagree": 0}, "on_each_pair's_order": {"agree": 1, "disagree": 0}}, "HSE06-D3(BJ) against r²SCAN+rVV10": {"on_each_member's_sign": {"agree": 2, "disagree": 0}, "on_each_pair's_order": {"agree": 1, "disagree": 0}, "mean_difference": 0.05, "mean_absolute_difference_as_percent_of_the_mean_size": 3.6, "mean_absolute_difference_in_changes_between_members_as_percent_of_their_mean_size": 6.3}, "rev-vdW-DF2 against r²SCAN+rVV10": {"on_each_member's_sign": {"agree": 2, "disagree": 0}, "on_each_pair's_order": {"agree": 1, "disagree": 0}, "mean_difference": -0.115, "mean_absolute_difference_as_percent_of_the_mean_size": 8.4, "mean_absolute_difference_in_changes_between_members_as_percent_of_their_mean_size": 3.1}, "ωB97M-V against r²SCAN+rVV10": {"on_each_member's_sign": {"agree": 2, "disagree": 0}, "on_each_pair's_order": {"agree": 1, "disagree": 0}, "mean_difference": 0.07, "mean_absolute_difference_as_percent_of_the_mean_size": 5.1, "mean_absolute_difference_in_changes_between_members_as_percent_of_their_mean_size": 18.8}, "CCSD(T) on a cluster against r²SCAN+rVV10": {"on_each_member's_sign": {"agree": 2, "disagree": 0}, "on_each_pair's_order": {"agree": 1, "disagree": 0}, "mean_difference": 0.145, "mean_absolute_difference_as_percent_of_the_mean_size": 10.6, "mean_absolute_difference_in_changes_between_members_as_percent_of_their_mean_size": 28.1}, "RPBE against r²SCAN+rVV10": {"on_each_member's_sign": {"agree": 2, "disagree": 0}, "on_each_pair's_order": {"agree": 1, "disagree": 0}, "mean_difference": 0.03, "mean_absolute_difference_as_percent_of_the_mean_size": 8.8, "mean_absolute_difference_in_changes_between_members_as_percent_of_their_mean_size": 75.0}}}, {"quantity": "the saddle's energy from the gas, in eV", "methods_and_checks": ["Plane-wave PAW DFT on slabs in the DFT code, with no zero-point terms. A learned potential proposed the structures, r²SCAN+rVV10 converged them, and any other method is a single point on those. Where 17 saddles from the same search were set against experiments, mostly for small molecules on silicon and metals, r²SCAN+rVV10's energy from the gas was off by 0.38 eV on average (70% of their mean size), and too low in 16. Against seven measured activation energies of eliminations from silanes, halodisilanes and germanes in the gas, r²SCAN+rVV10 with zero-point terms was off by 0.18 eV on average (8%), and missed our mark on the changes between like reactions (0.28 eV off, or about 100% of their mean size). On those molecules ωB97M-V (7%) and CCSD(T) (5%) met our marks. The highest step of one atom's removal didn't predict the measured activation energies of eight whole etches of Si and SiO₂, and missed our mark. Three of those, all by halogens or their atoms, had a stage for which no path to a stable product was found, and the other five were off by 0.8 eV on average (about 80%). RPBE has no dispersion term, so can put a state that dispersion binds, as it does a large adsorbed molecule, far too high. The methods' agreement is therefore also counted without it. A value “on a cluster” is a hybrid's on the slab, corrected to the named method on a cluster that is cut from it, and so isn't independent of that hybrid's."], "members": [{"member": "H₂O", "r²SCAN+rVV10": 0.25, "CCSD(T) on a cluster": 0.65, "HSE06-D3(BJ)": 0.39, "rev-vdW-DF2": 0.31, "RPBE": 1.27, "ωB97M-V": 0.55}, {"member": "none", "r²SCAN+rVV10": 0.76, "CCSD(T) on a cluster": 1.01, "HSE06-D3(BJ)": 0.84, "rev-vdW-DF2": 0.71, "RPBE": 1.3, "ωB97M-V": 0.9}], "agreement": {"margin": 0.03, "all methods but CCSD(T) on a cluster and RPBE": {"on_each_member's_sign": {"agree": 2, "disagree": 0}, "on_each_pair's_order": {"agree": 1, "disagree": 0}}, "all methods": {"on_each_member's_sign": {"agree": 2, "disagree": 0}, "on_each_pair's_order": {"agree": 0, "disagree": 0, "too_close_to_tell": 1}}, "HSE06-D3(BJ) against r²SCAN+rVV10": {"on_each_member's_sign": {"agree": 2, "disagree": 0}, "on_each_pair's_order": {"agree": 1, "disagree": 0}, "mean_difference": 0.11, "mean_absolute_difference_as_percent_of_the_mean_size": 21.8, "mean_absolute_difference_in_changes_between_members_as_percent_of_their_mean_size": 11.8}, "rev-vdW-DF2 against r²SCAN+rVV10": {"on_each_member's_sign": {"agree": 2, "disagree": 0}, "on_each_pair's_order": {"agree": 1, "disagree": 0}, "mean_difference": 0.005, "mean_absolute_difference_as_percent_of_the_mean_size": 10.9, "mean_absolute_difference_in_changes_between_members_as_percent_of_their_mean_size": 21.6}, "ωB97M-V against r²SCAN+rVV10": {"on_each_member's_sign": {"agree": 2, "disagree": 0}, "on_each_pair's_order": {"agree": 1, "disagree": 0}, "mean_difference": 0.22, "mean_absolute_difference_as_percent_of_the_mean_size": 43.6, "mean_absolute_difference_in_changes_between_members_as_percent_of_their_mean_size": 31.4}, "CCSD(T) on a cluster against r²SCAN+rVV10": {"on_each_member's_sign": {"agree": 2, "disagree": 0}, "on_each_pair's_order": {"agree": 1, "disagree": 0}, "mean_difference": 0.325, "mean_absolute_difference_as_percent_of_the_mean_size": 64.4, "mean_absolute_difference_in_changes_between_members_as_percent_of_their_mean_size": 29.4}, "RPBE against r²SCAN+rVV10": {"on_each_member's_sign": {"agree": 2, "disagree": 0}, "on_each_pair's_order": {"agree": 0, "disagree": 0, "too_close_to_tell": 1}, "mean_difference": 0.78, "mean_absolute_difference_as_percent_of_the_mean_size": 154.5, "mean_absolute_difference_in_changes_between_members_as_percent_of_their_mean_size": 94.1}}}, {"quantity": "the adsorption energy, in eV", "methods_and_checks": ["Plane-wave PAW DFT on slabs in the DFT code, with no zero-point terms. A learned potential proposed the structures, r²SCAN+rVV10 converged them, and any other method is a single point on those. Where 17 saddles from the same search were set against experiments, mostly for small molecules on silicon and metals, r²SCAN+rVV10's energy from the gas was off by 0.38 eV on average (70% of their mean size), and too low in 16. Against seven measured activation energies of eliminations from silanes, halodisilanes and germanes in the gas, r²SCAN+rVV10 with zero-point terms was off by 0.18 eV on average (8%), and missed our mark on the changes between like reactions (0.28 eV off, or about 100% of their mean size). On those molecules ωB97M-V (7%) and CCSD(T) (5%) met our marks. The highest step of one atom's removal didn't predict the measured activation energies of eight whole etches of Si and SiO₂, and missed our mark. Three of those, all by halogens or their atoms, had a stage for which no path to a stable product was found, and the other five were off by 0.8 eV on average (about 80%). RPBE has no dispersion term, so can put a state that dispersion binds, as it does a large adsorbed molecule, far too high. The methods' agreement is therefore also counted without it. A value “on a cluster” is a hybrid's on the slab, corrected to the named method on a cluster that is cut from it, and so isn't independent of that hybrid's."], "members": [{"member": "H₂O", "r²SCAN+rVV10": -1.07, "CCSD(T) on a cluster": -0.98, "HSE06-D3(BJ)": -0.96, "rev-vdW-DF2": -0.93, "RPBE": -0.17, "ωB97M-V": -1.01}, {"member": "none", "r²SCAN+rVV10": -0.44, "CCSD(T) on a cluster": -0.39, "HSE06-D3(BJ)": -0.41, "rev-vdW-DF2": -0.39, "RPBE": -0.06, "ωB97M-V": -0.41}], "agreement": {"margin": 0.03, "all methods but CCSD(T) on a cluster and RPBE": {"on_each_member's_sign": {"agree": 2, "disagree": 0}, "on_each_pair's_order": {"agree": 1, "disagree": 0}}, "all methods": {"on_each_member's_sign": {"agree": 2, "disagree": 0}, "on_each_pair's_order": {"agree": 1, "disagree": 0}}, "HSE06-D3(BJ) against r²SCAN+rVV10": {"on_each_member's_sign": {"agree": 2, "disagree": 0}, "on_each_pair's_order": {"agree": 1, "disagree": 0}, "mean_difference": 0.07, "mean_absolute_difference_as_percent_of_the_mean_size": 9.3, "mean_absolute_difference_in_changes_between_members_as_percent_of_their_mean_size": 12.7}, "rev-vdW-DF2 against r²SCAN+rVV10": {"on_each_member's_sign": {"agree": 2, "disagree": 0}, "on_each_pair's_order": {"agree": 1, "disagree": 0}, "mean_difference": 0.095, "mean_absolute_difference_as_percent_of_the_mean_size": 12.6, "mean_absolute_difference_in_changes_between_members_as_percent_of_their_mean_size": 14.3}, "ωB97M-V against r²SCAN+rVV10": {"on_each_member's_sign": {"agree": 2, "disagree": 0}, "on_each_pair's_order": {"agree": 1, "disagree": 0}, "mean_difference": 0.045, "mean_absolute_difference_as_percent_of_the_mean_size": 6.0, "mean_absolute_difference_in_changes_between_members_as_percent_of_their_mean_size": 4.8}, "CCSD(T) on a cluster against r²SCAN+rVV10": {"on_each_member's_sign": {"agree": 2, "disagree": 0}, "on_each_pair's_order": {"agree": 1, "disagree": 0}, "mean_difference": 0.07, "mean_absolute_difference_as_percent_of_the_mean_size": 9.3, "mean_absolute_difference_in_changes_between_members_as_percent_of_their_mean_size": 6.3}, "RPBE against r²SCAN+rVV10": {"on_each_member's_sign": {"agree": 2, "disagree": 0}, "on_each_pair's_order": {"agree": 1, "disagree": 0}, "mean_difference": 0.64, "mean_absolute_difference_as_percent_of_the_mean_size": 84.8, "mean_absolute_difference_in_changes_between_members_as_percent_of_their_mean_size": 82.5}}}, {"quantity": "the reaction energy, in eV", "methods_and_checks": ["Plane-wave PAW DFT on slabs in the DFT code, with no zero-point terms. A learned potential proposed the structures, r²SCAN+rVV10 converged them, and any other method is a single point on those. Where 17 saddles from the same search were set against experiments, mostly for small molecules on silicon and metals, r²SCAN+rVV10's energy from the gas was off by 0.38 eV on average (70% of their mean size), and too low in 16. Against seven measured activation energies of eliminations from silanes, halodisilanes and germanes in the gas, r²SCAN+rVV10 with zero-point terms was off by 0.18 eV on average (8%), and missed our mark on the changes between like reactions (0.28 eV off, or about 100% of their mean size). On those molecules ωB97M-V (7%) and CCSD(T) (5%) met our marks. The highest step of one atom's removal didn't predict the measured activation energies of eight whole etches of Si and SiO₂, and missed our mark. Three of those, all by halogens or their atoms, had a stage for which no path to a stable product was found, and the other five were off by 0.8 eV on average (about 80%). RPBE has no dispersion term, so can put a state that dispersion binds, as it does a large adsorbed molecule, far too high. The methods' agreement is therefore also counted without it. A value “on a cluster” is a hybrid's on the slab, corrected to the named method on a cluster that is cut from it, and so isn't independent of that hybrid's. A relay comes back unchanged, so it can't change this energy. Any differences here only show which forms of the surface and the product each case's search found."], "members": [{"member": "H₂O", "note": "It's to the lowest product found. The path's own is +0.46 eV in r²SCAN+rVV10.", "r²SCAN+rVV10": 0.4, "CCSD(T) on a cluster": 0.41, "HSE06-D3(BJ)": 0.57, "rev-vdW-DF2": 0.42, "RPBE": 0.31, "ωB97M-V": 0.4}, {"member": "none", "note": "It's to the lowest product found. The path's own is +0.49 eV in r²SCAN+rVV10.", "r²SCAN+rVV10": 0.4, "CCSD(T) on a cluster": 0.41, "HSE06-D3(BJ)": 0.57, "rev-vdW-DF2": 0.42, "RPBE": 0.31, "ωB97M-V": 0.4}], "agreement": {"margin": 0.03, "all methods but CCSD(T) on a cluster and RPBE": {"on_each_member's_sign": {"agree": 2, "disagree": 0}, "on_each_pair's_order": {"agree": 0, "disagree": 0, "too_close_to_tell": 1}}, "all methods": {"on_each_member's_sign": {"agree": 2, "disagree": 0}, "on_each_pair's_order": {"agree": 0, "disagree": 0, "too_close_to_tell": 1}}, "HSE06-D3(BJ) against r²SCAN+rVV10": {"on_each_member's_sign": {"agree": 2, "disagree": 0}, "on_each_pair's_order": {"agree": 0, "disagree": 0, "too_close_to_tell": 1}, "mean_difference": 0.17, "mean_absolute_difference_as_percent_of_the_mean_size": 42.5, "mean_absolute_difference_in_changes_between_members_as_percent_of_their_mean_size": null}, "rev-vdW-DF2 against r²SCAN+rVV10": {"on_each_member's_sign": {"agree": 2, "disagree": 0}, "on_each_pair's_order": {"agree": 0, "disagree": 0, "too_close_to_tell": 1}, "mean_difference": 0.02, "mean_absolute_difference_as_percent_of_the_mean_size": 5.0, "mean_absolute_difference_in_changes_between_members_as_percent_of_their_mean_size": null}, "ωB97M-V against r²SCAN+rVV10": {"on_each_member's_sign": {"agree": 2, "disagree": 0}, "on_each_pair's_order": {"agree": 0, "disagree": 0, "too_close_to_tell": 1}, "mean_difference": 0.0, "mean_absolute_difference_as_percent_of_the_mean_size": 0.0, "mean_absolute_difference_in_changes_between_members_as_percent_of_their_mean_size": null}, "CCSD(T) on a cluster against r²SCAN+rVV10": {"on_each_member's_sign": {"agree": 2, "disagree": 0}, "on_each_pair's_order": {"agree": 0, "disagree": 0, "too_close_to_tell": 1}, "mean_difference": 0.01, "mean_absolute_difference_as_percent_of_the_mean_size": 2.5, "mean_absolute_difference_in_changes_between_members_as_percent_of_their_mean_size": null}, "RPBE against r²SCAN+rVV10": {"on_each_member's_sign": {"agree": 2, "disagree": 0}, "on_each_pair's_order": {"agree": 0, "disagree": 0, "too_close_to_tell": 1}, "mean_difference": -0.09, "mean_absolute_difference_as_percent_of_the_mean_size": 22.5, "mean_absolute_difference_in_changes_between_members_as_percent_of_their_mean_size": null}}}]}